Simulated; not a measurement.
{"film": "amorphous In–Ga–Zn oxide (In:Ga:Zn = 10:1:1)", "defect": "one H in an oxygen vacancy", "method": "Plane-wave PAW DFT in VASP 6.6.1, with the potentials In_d, Ga_d_GW, Zn, O and H, at 450 eV, in a periodic amorphous cell of about 72 metal atoms, made self-consistent at the one k-point (¼, ¼, ¼). Each run begins with a rough one in PBEsol, which in a charged cell gives a BRMIX warning, as it starts from neutral atoms. Every run is a single point at a structure that r²SCAN relaxed in our DFT code, in a cell that a learned potential had quenched. A defect's structure is a minimum from a search about one site. It needn't be the lowest there, nor its charge the stable one. The cell has one defect for about 100 O, and a uniform background cancels any charge. Its O are matched to the perfect film's by the least movement, which also names any vacant site, and a distance from the defect is from the nearest of that site and its H. r²SCAN and LAK are meta-GGAs, and HSE06 is a screened hybrid. A quadrupole coupling, as NMR sees it, is C_Q = eQV_zz/h, where V_zz is the largest principal value in size of the electric field gradient at the nucleus, with the atoms at rest and no spin. η is that tensor's asymmetry, from 0 to 1, and near 1 the sign of C_Q means little. Q is 2.85783 for ²H, −25.58 for ¹⁷O, 772 for ¹¹⁵In, 107 for ⁷¹Ga and 122 for ⁶⁷Zn, in mb (Pyykkö, Mol. Phys. 116, 1328, 2018), the last good to 8%. The cores are frozen, so their polarisation is left out. The atoms described are any H, any hydroxyl's O, the nearest metal to any H on metal and, where electrons are trapped, the nearby metal or pair of metals whose spheres gain most s electrons in r²SCAN. Beside an H, those must also match the metals that hold the electrons in our DFT code. If that leaves no O or no metal, the most changed one is added, which is that within 4 Å whose 1s level the defect moves most, up or down. In, Ga and Zn count as bonded to O within 2.65, 2.35 and 2.5 Å, and to H within 2.45, 2.2 and 2.25, and H to O within 1.3.", "film's_making": "The film is modelled by 7 cubic, periodic and stoichiometric cells of 177 atoms, with no surface and no hydrogen of their own. A learned potential cooled each from a melt, at 30 K/ps from 1,900 to 700 K, at no pressure. Most compositions were cooled more slowly, but those like this one then tend to crystallise. 1 more of this film's cells was dropped for beginning to crystallise. r²SCAN relaxed the cells to zero pressure, though a cube keeps a shear stress of about 1 GPa, and aged them: it put a vacancy (neutral, and +2) or a proton at each O, or a hydride beside each metal atom, relaxed, undid that and relaxed again, and kept any form that was over 0.04 eV lower with no O–O or metal–metal bond. A wider search can still find lower ones. A sputtered or ALD film isn't made so, and its structure may differ.", "known_errors": "Against PySCF's r²SCAN with all electrons in 11 small molecules, the gradients at In, Ga and Zn were on average 10 to 12% too small with the usual potentials, and 2 to 4% with semicore ones, which free the next s and p shells. With either they were about 4% too small at O, and 3% too large at H. In four cells of amorphous InGaZnO₄, semicore potentials raised In's by 10%, Ga's by 9% and Zn's by 4%. No value here is corrected for that. In five defects' cells with the usual potentials, a cutoff of 600 eV or four k-points moved an element's in r²SCAN by under 1% on average. No larger cell was tried, and no second code has repeated a film.", "lab_check": "Against seven measured couplings of Zn, Ga and O in crystalline oxides and hydroxides, r²SCAN's median miss was 20%, which misses our bar of 15%, LAK's 20% and HSE06's 18%. r²SCAN's were 20 to 26% too small at three Ga, 43% at the one Zn, and up to 17% too large at three O. With semicore potentials, which we tried afterwards, its median miss was 18%. We found none at In or H, or in a film.", "series": "Quadrupole couplings: single H atoms in oxygen vacancies in amorphous In–Ga–Zn oxide (In:Ga:Zn = 10:1:1)", "cell": {"name": "cell 5, site 95", "atoms_with_no_defect": "In60 Ga6 Zn6 O105", "side_Å": 13.35, "film's_density_g/cm³": 6.57}, "charge": "+1", "hydrogen_is": "H on metal", "metals_about_the_vacant_site_in_the_perfect_film": "In3Ga", "atoms_within_4_Å_of_the_defect_or_described_below,_by_their_numbers_in_this_cell,_xyz_in_Å": "the vacant site: -0.04 -0.12 0.32; H 176: 0.00 0.00 0.00; Ga 60: 0.95 0.99 -0.89; In 25: -1.83 -1.15 -0.76; In 58: -0.67 1.69 1.95; O 168: 0.49 2.73 -0.54; In 4: 0.96 -2.72 0.84; O 100: 0.80 0.66 -2.66; O 148: -0.67 -2.87 -0.44; O 102: 2.26 -1.85 -0.50; O 171: 2.77 0.99 -0.46; O 115: 1.38 1.53 2.38; O 72: -0.49 -2.34 2.35; O 91: -2.08 2.17 0.52; O 170: -2.99 -0.60 1.04; O 104: -1.27 0.27 3.39; O 82: 2.25 -1.53 2.31; O 150: -3.01 0.22 -1.62; In 50: 0.64 -1.16 3.64; In 38: 3.45 -0.66 0.81; O 118: -1.35 -1.58 -2.96; In 31: -2.36 -1.53 2.83; Zn 66: 2.94 2.21 1.18; In 37: 0.53 -1.11 -3.76", "nuclei": [{"nucleus": "²H of atom 176", "is": "an H on metal", "neighbours_(and_how_many_O_each_metal_has)": "Ga at 1.64 Å (3 O), In at 2.30 Å (5 O); nearest O at 2.83 and 2.85 Å", "C_Q_MHz": {"r²SCAN": 0.058, "LAK": 0.061, "HSE06": 0.059}, "η": {"r²SCAN": 0.17, "LAK": 0.17, "HSE06": 0.17}}, {"nucleus": "¹⁷O of atom 115", "is": "the most changed O within 4 Å", "neighbours_(and_how_many_O_each_metal_has)": "Ga at 1.85 Å (4 O), Zn at 2.09 Å (5 O), In at 2.10 Å (4 O)", "from_the_defect_Å": 3.0, "in_the_perfect_film": "Ga at 1.84 Å (4 O), Zn at 2.07 Å (5 O), In at 2.14 Å (5 O)", "moved_from_there_Å": 0.12, "in_the_perfect_film_in_r²SCAN": {"C_Q_MHz": 3.66, "η": 0.95}, "C_Q_MHz": {"r²SCAN": 3.99, "LAK": -3.74, "HSE06": -4.16}, "η": {"r²SCAN": 0.98, "LAK": 0.99, "HSE06": 1.0}}, {"nucleus": "⁷¹Ga of atom 60", "is": "the nearest metal to an H on metal", "neighbours": "O at 1.80, 1.83 and 1.87 Å; H at 1.64 Å; nearest metal Zn at 3.12 Å", "from_the_defect_Å": 1.64, "in_the_perfect_film": "O at 1.81, 1.85, 1.86 and 1.87 Å; nearest metal In at 3.11 Å", "moved_from_there_Å": 0.09, "in_the_perfect_film_in_r²SCAN": {"C_Q_MHz": -8.8, "η": 0.77}, "C_Q_MHz": {"r²SCAN": -8.6, "LAK": -8.7, "HSE06": -9.0}, "η": {"r²SCAN": 0.49, "LAK": 0.46, "HSE06": 0.47}}], "other_atoms_within_4_Å": {"columns": "the atom (and its neighbours), its distance from the defect in Å, C_Q in MHz in the perfect film in r²SCAN, the same here in r²SCAN, LAK and HSE06, and η here in r²SCAN", "rows": ["In 25 (5 O and 1 H, was 6 O) 2.30 -312 -372 -371 -397 0.55", "In 58 (4 O, was 5 O) 2.52 213 249 247 260 0.68", "O 168 (In2Ga) 2.83 -2.93 -3.29 -3.06 -3.48 0.78", "In 4 (5 O, was 6 O) 2.83 252 262 259 274 0.20", "O 100 (In2Ga) 2.85 5.05 5.01 4.54 5.32 0.33", "O 148 (In4) 2.92 1.50 2.33 2.13 2.47 0.58", "O 102 (In3) 2.96 4.29 4.01 3.69 4.26 0.67", "O 171 (In2GaZn) 2.98 3.13 3.18 3.02 3.35 0.43", "O 72 (In3, was In4) 3.04 2.82 3.44 3.16 3.67 0.81", "O 91 (In3) 3.05 5.57 6.14 5.65 6.45 0.30", "O 170 (In4) 3.07 1.54 1.85 1.76 1.89 0.32", "O 104 (In4) 3.34 3.09 3.60 3.41 3.75 0.44", "O 82 (In4) 3.35 3.06 -2.58 -2.37 -2.75 0.94", "O 150 (In3) 3.42 5.03 5.23 4.81 5.50 0.17", "In 50 (5 O) 3.55 -326 -355 -353 -373 0.50", "In 38 (5 O) 3.56 -157 -167 -164 -178 0.75", "O 118 (In4) 3.62 3.44 3.27 3.08 3.44 0.68", "In 31 (5 O) 3.70 160 180 177 190 0.33", "Zn 66 (5 O) 3.86 14.2 15.7 16.1 15.7 0.21", "In 37 (5 O) 3.96 230 230 227 241 0.32"]}, "run_times": ["r²SCAN ground state, with core levels and field gradients, in VASP, 2 runs (177 atoms): 680 to 831 s each on 16 vCPUs (AMD EPYC).", "LAK ground state, with core levels and field gradients, in VASP (177 atoms): 952 s on 16 vCPUs (AMD EPYC).", "HSE06 ground state, with core levels and field gradients, in VASP (177 atoms): 4,119 s on 16 vCPUs (AMD EPYC)."]}